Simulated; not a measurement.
{"formula": "Pb2CeS4", "space_group": "Pbam", "property": "orbital make-up of the electronic states", "method": {"name": "r²SCAN+rVV10, with Löwdin's projections of the states", "program": "our DFT code", "known_error": "In our tests on 61 crystals, our DFT code and VASP agreed within 0.05 eV on a centre and 1 point on a share nine times in ten, but another choice of orbitals often changes a share by 10 to 60% of itself, and typically moves a centre by 0.1 eV, or by 0.3 for an early metal's d and 0.7 for a metal's p."}, "notes": ["Our DFT code projects the states on free atoms' orbitals, made orthogonal by Löwdin's method, and our own script averages over energy, so counts and shares are approximate.", "A shell's centre is the mean energy of the middle 80% of its filled states, over all its element's atoms, and its marks are the means around their 10% and 90% points. Its count includes its share of the bonds, so a formally empty shell has one too.", "Energies are from the valence-band top, and states are counted down to −12 eV, or −17 for Pb 6s, Pb 6p, Ce 5d and S 3p. A shell may have gaps between its marks, so its centre is a mean and needn't be a level. Weight in a distant band can pull a mark far out, and the centre too.", "The shares of the highest filled and the lowest empty state are means over any states that are degenerate with them. Those within 0.3 eV can differ, since a flatter band nearby can outweigh that state.", "The rest of the states lies in shells that aren't named, such as most elements' outer s, or in no orbital, as between the atoms. Most metals' empty p shells aren't projected on, so their neighbours' counts and shares take in part of that weight.", "The d shell of Ce is wide enough to take in part of the neighbours' states, so its weight in the filled states can be too high.", "These states are calculated without spin–orbit coupling, which would split Ce 4f and Pb 6p.", "The remaining notes are on the crystal's structure and ground state.", "r²SCAN leaves the 4f electron of trivalent Ce at the Fermi level, which can make an insulator a metal. A partly filled 4f shell has several states in r²SCAN, and a calculation can end in one that is up to 0.1 eV per atom above the lowest.", "With spin–orbit coupling a gap in r²SCAN+rVV10 is usually too narrow, so it needn't be nearer the real one than the gap without."], "caution": "The crystal's structure or ground state is in some doubt; see the notes after the results.", "values": {"filled_shells": {"Pb 6s": {"electrons_per_atom": 1.9, "centre_eV": -6.81, "lower_mark_eV": -9.4, "upper_mark_eV": -1.1}, "Pb 6p": {"electrons_per_atom": 1.5, "centre_eV": null, "lower_mark_eV": null, "upper_mark_eV": -1.6}, "Ce 5d": {"electrons_per_atom": 2.1, "centre_eV": null, "lower_mark_eV": null, "upper_mark_eV": -1.2}, "Ce 4f": {"electrons_per_atom": 1.0, "centre_eV": -1.14, "lower_mark_eV": -2.2, "upper_mark_eV": -0.5}, "S 3p": {"electrons_per_atom": 4.6, "centre_eV": -2.05, "lower_mark_eV": -4.0, "upper_mark_eV": -0.9}}, "shares_within_0.3_eV_of_the_valence_band_top_percent": {"S 3p": 56, "Pb 6s": 18, "Ce 4f": 17, "Pb 6p": 4, "Ce 5d": 2, "the rest": 2}, "shares_within_0.3_eV_of_the_conduction_band_bottom_percent": {"Ce 4f": 97, "S 3p": 2, "Pb 6p": 1}, "shares_of_the_highest_filled_state_percent": {"S 3p": 48, "Ce 4f": 31, "Pb 6s": 17, "Pb 6p": 2, "the rest": 1}, "shares_of_the_lowest_empty_state_percent": {"Ce 4f": 99, "Pb 6p": 1}}, "structure": {"cell": {"a": 7.269, "b": 12.318, "c": 4.148}, "sites": [["Pb", "4g", 0.1025, 0.3262, 0], ["Ce", "2b", 0, 0, 0.5], ["S", "4g", 0.2389, 0.0413, 0], ["S", "4h", 0.1316, 0.795, 0.5]], "relaxed_in": "r²SCAN+rVV10", "starting_structure": "a calculated one from the Alexandria database"}, "ground_state": {"method": "r²SCAN+rVV10", "program": "our DFT code", "energy_above_hull_meV_per_atom": 50, "magnetic_order": "none"}, "notes_on_the_results": {"notes": ["Part of Pb 6p lies far down, among the s bands, which pull its lower mark down to −12.0 eV, and can pull its centre too, which comes out at −4.03 eV, so neither is given as a value.", "Part of Ce 5d lies far down, among the s bands, which pull its lower mark down to −12.0 eV, and can pull its centre too, which comes out at −3.80 eV, so neither is given as a value.", "The remaining notes are on the crystal's structure and ground state.", "Spin–orbit coupling narrows the gap in r²SCAN+rVV10 little, if at all. In our tests on such compounds of Pb, Bi or Po, that gap was typically 20 to 30% narrower than HSE06's, which may itself be too wide.", "Its Ce comes out tetravalent, with no moment, which is doubtful in a compound without N, O, F or Cl: in our tests Ce was trivalent in all 30 such compounds that had a gap and a measured structure, though most of their formulas ask for that. So the real crystal, if it exists, may have moments on Ce, and then a narrower gap or none, whatever the method's usual error."]}, "run_times": {"this_property": ["Our DFT code, r²SCAN+rVV10 single point with density of states (14 atoms, 84 k-points, 560-point k-mesh for the density of states): 62 s on 16 vCPUs (Intel Xeon)."]}}